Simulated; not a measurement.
{"formula": "Bi5TiNbWO15", "space_group": "C2", "property": "Bader charges", "method": {"name": "r²SCAN, with Bader's analysis of the density", "program": "our DFT code", "known_error": "In our tests on over 100 crystals, our DFT code's and VASP's mean charges of an element differed by 0.01 e in the median, and by about 0.3 e at most, in perchlorates, where our DFT code's match a calculation with all the electrons."}, "notes": ["Sites are numbered by element in the order of the structure's list, and are given only where an element's atoms differ by 0.05 e or more.", "A Bader charge is not an oxidation state: in a salt it's usually smaller, and in an alloy it also counts how the atoms share the space.", "Our own script averages the atoms' charges, and gives any maximum of the density on a bond between two like atoms of a non-metal or metalloid to those atoms.", "The values leave out spin–orbit coupling."], "structure": {"cell": {"a": 42.217, "b": 5.489, "c": 5.439, "beta": 97.1}, "sites": [["Bi", "4c", 0.0687, -0.0071, 0.0415], ["Bi", "4c", 0.069, 0.4978, 0.5889], ["Bi", "4c", 0.1298, 0, 0.5972], ["Bi", "4c", 0.1301, 0.4921, 0.1468], ["Bi", "4c", 0.2494, 0.0168, 0.7576], ["Ti", "4c", 0.1978, 0.0668, 0.2006], ["Nb", "4c", 0.1977, 0.5691, 0.7014], ["W", "2a", 0, 0.5301, 0], ["W", "2b", 0, 0.0302, 0.5], ["O", "4c", 0.0082, 0.3209, 0.2532], ["O", "4c", 0.0082, 0.8207, 0.2624], ["O", "4c", 0.0425, 0.0999, 0.6197], ["O", "4c", 0.0425, 0.6005, 0.9619], ["O", "4c", 0.0997, 0.2759, 0.3596], ["O", "4c", 0.0992, 0.2791, 0.8588], ["O", "4c", 0.0997, 0.7755, 0.3309], ["O", "4c", 0.0989, 0.7787, 0.8299], ["O", "4c", 0.1545, 0.581, 0.5919], ["O", "4c", 0.1559, 0.0895, 0.2223], ["O", "4c", 0.1987, 0.3862, -0.001], ["O", "4c", 0.199, 0.8887, 0.9035], ["O", "4c", 0.2109, 0.3148, 0.492], ["O", "4c", 0.2106, 0.8168, 0.4338], ["O", "4c", 0.25, 0.6158, 0.8253]], "relaxed_in": "r²SCAN", "starting_structure": "a calculated one from the Materials Project"}, "values": {"mean_charges_e": {"Bi": 2.0, "Ti": 2.32, "Nb": 2.83, "W": 3.12, "O": -1.22}, "charges_of_unlike_sites_e": {"O1": -1.14, "O2": -1.14, "O3": -1.19, "O4": -1.19, "O5": -1.23, "O6": -1.23, "O7": -1.24, "O8": -1.23, "O9": -1.2, "O10": -1.19, "O11": -1.23, "O12": -1.25, "O13": -1.25, "O14": -1.26, "O15": -1.31}, "mean_basin_volumes_Å3": {"Bi": 18.2, "Ti": 7.2, "Nb": 9.2, "W": 8.9, "O": 13.1}}, "ground_state": {"method": "r²SCAN", "program": "our DFT code", "energy_above_hull_meV_per_atom": 1, "magnetic_order": "none"}, "notes_on_the_results": {"notes": ["The remaining notes are on the crystal's structure and ground state.", "Without spin–orbit coupling, a wide gap in r²SCAN of an oxide of Bi is typically within about 10% of the measured edge of absorption."]}, "run_times": {"this_property": ["Our DFT code, r²SCAN single point with Bader charges (46 atoms, 77 k-points): 55 s on 16 vCPUs (AMD EPYC)."]}}